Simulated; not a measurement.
{"material": "amorphous SiO₂/largely crystalline HfO₂ with an oxide layer of 50% Ce and 50% Ge", "family": "dipole layers between amorphous silica and largely crystalline hafnia", "design": {"dopant": "Ge", "codopant": "Ce", "share": 50}, "added_cations_1e14_per_cm2": {"Ce": 3.63, "Ge": 3.63}, "method": "Learned potentials made this structure. NEP89 quenched the two films, and PET-MAD relaxed them, and then, with every mass set to 25 u, melted the middle of the stack at 5000 K, held it at 3200 K for 4.5 ps, cooled it to 1400 K in 9 ps and then to 100 K, and relaxed it. r²SCAN at 500 eV (PAW, Γ point, dipole correction) then relaxed it for up to 12 steps, towards 0.12 eV/Å. Atoms tagged 0 stayed where the potentials put them, and those tagged 2 moved as one body. The undoped stacks' and crystalline oxides' values were calculated beforehand in the DFT code, with the same PAW files. A threshold shift is the vacuum step of a blank, which is the same stack with a layer of HfO₂, less this stack's.", "check_against_measurements": "This method missed its check: for six elements, differences between mean shifts were 0.32 V off, where 0.25 was allowed and predicting no change gives 0.44. That supports a large change's direction, and not its size. The other quantities are unchecked. No measured shift was compared for Ce. No measured shift was compared for Ge.", "limits": "There is no silicon channel, gate metal or fixed charge, and the layer was put at the interface by hand. The potentials have no explicit long-range electrostatics. PET-MAD's energies favour large dipoles more than r²SCAN's do, so it probably exaggerates differences between layers. The slab's free faces can set its gap. The melt's height is fixed by an assumed volume for each oxide, which the added thickness mostly repeats.", "note": "This is one small glass. Its step scatters from glass to glass by 0.6 to 1.2 V, depending on the layer, so only the mean of many is a prediction. A state's shares are as the DFT code divides it among the atoms, and another division would give other shares.", "zero_of_the_shifts": "The blank only adds HfO₂ to HfO₂, which should shift nothing, yet its vacuum step lies 0.26 ± 0.05 V from that of the stack with no layer, for an unknown cause. So the zero of these shifts is unsure by about that much, and those from the blank were mostly more negative than the measured ones.", "threshold_shift_of_all_cells_V": {"mean": -0.392, "standard_error": 0.061, "cells": 122, "mean_from_the_stack_with_no_layer": -0.126}, "r2SCAN": {"vacuum_step_hafnia_less_silica_eV": -1.079, "slab_gap_eV": 1.13, "highest_filled_state_shares": {"O": 0.95, "Si": 0.0, "Hf": 0.05, "Ge": 0.0, "Ce": 0.0}, "lowest_empty_state_shares": {"O": 0.04, "Si": 0.0, "Hf": 0.0, "Ge": 0.0, "Ce": 0.96}, "threshold_shift_V": -0.446, "largest_force_left_eV_per_angstrom": 0.059, "dopants": {"Ce": {"effective_coordination_number": 4.12, "oxygen_bond_angstrom": 2.175, "share_of_its_oxygens_on_Si": 0.47, "share_of_its_oxygens_on_Hf": 0.27}, "Ge": {"effective_coordination_number": 4.07, "oxygen_bond_angstrom": 1.788, "share_of_its_oxygens_on_Si": 0.24, "share_of_its_oxygens_on_Hf": 0.59}}, "Si_O_Si_bridges": 42, "oxygens_on_one_Si": 12, "O_O_bonds": 0}, "structure_from_the_learned_potentials": {"cell_angstrom": [10.5, 10.5, 29.0], "elements": "O Si Si O O O Si O O O O Si O Si Si O Si Si O O O Si Si O O O O O O O O O Si O O O Si Si O O O Si O O O O Si O Si O Si O O O O Si O O Si Si O O Si Si O O Si O Si O O O Hf O O Hf O O Hf O O O Hf Hf Hf O O Hf O O Hf O O Hf O O O Hf O O O O O O Hf Hf O O O O O O O O O O O Hf Hf O O O O O O Hf Hf O O Hf O O Hf Hf Hf O O O O Hf O Hf Hf Hf O O Ge O O O O O O Ce Ce O Ge Ge Ce Ge O O O O O Ce O O", "tags": "110111100111101011111011101101111001010000000011000001100111110010010000122122112221122122111222111111122111211212221221112122122211222221111221111111111111111111111111", "positions_angstrom": [[6.664, 2.743, 11.833], [1.85, 8.444, 9.246], [0.545, 3.571, 8.663], [8.653, 4.507, 11.843], [0.159, 4.198, 10.119], [5.375, 9.571, 10.246], [6.018, 6.369, 13.409], [4.433, 6.752, 5.076], [5.133, 9.379, 5.572], [8.541, 9.096, 10.11], [4.824, 5.457, 9.29], [10.196, 4.067, 11.719], [8.749, 9.929, 15.333], [8.955, 9.348, 6.713], [3.642, 5.839, 15.22], [5.259, 4.156, 5.132], [0.704, 5.878, 14.102], [9.489, 7.847, 10.445], [2.141, 5.499, 14.682], [5.058, 1.639, 10.046], [0.545, 7.545, 14.113], [8.358, 6.497, 7.966], [1.321, 0.893, 9.967], [9.647, 7.131, 17.057], [7.022, 5.827, 14.579], [4.256, 7.725, 7.514], [8.905, 6.622, 9.522], [0.505, 5.143, 12.657], [6.817, 6.023, 7.89], [10.395, 3.489, 16.929], [7.169, 7.849, 16.468], [9.689, 7.859, 12.072], [5.815, 0.361, 9.338], [9.848, 2.943, 7.689], [9.446, 10.3, 7.927], [10.014, 5.471, 15.156], [4.066, 5.213, 5.51], [5.204, 2.046, 11.626], [5.896, 3.523, 7.543], [5.955, 1.586, 5.617], [10.474, 4.151, 5.4], [6.244, 3.152, 5.997], [1.408, 8.662, 7.75], [2.59, 8.597, 5.509], [10.284, 9.016, 5.787], [8.441, 7.936, 7.287], [7.121, 4.236, 11.435], [10.304, 2.548, 12.274], [6.064, 0.06, 6.231], [7.864, 3.404, 5.81], [1.165, 8.214, 6.217], [2.559, 4.74, 5.063], [1.379, 4.453, 7.566], [7.433, 0.739, 9.41], [10.194, 0.646, 10.143], [1.242, 4.994, 6.014], [0.971, 6.608, 6.046], [2.777, 7.073, 9.32], [0.87, 1.38, 12.74], [8.881, 0.018, 9.423], [1.449, 2.208, 9.01], [7.062, 4.254, 9.81], [9.262, 3.897, 6.474], [3.867, 6.323, 8.303], [2.184, 10.017, 9.63], [5.434, 0.229, 7.73], [4.122, 8.143, 5.916], [0.539, 8.048, 10.072], [6.134, 4.733, 8.604], [9.126, 5.378, 7.116], [7.634, 10.082, 6.074], [3.843, 5.244, 7.109], [3.898, 2.292, 18.627], [5.603, 7.63, 22.121], [5.602, 10.353, 21.927], [0.525, 2.277, 18.375], [9.103, 7.63, 22.119], [7.355, 5.144, 23.882], [0.318, 7.596, 18.774], [5.756, 6.047, 18.097], [9.105, 10.353, 21.928], [0.352, 2.703, 23.932], [9.103, 3.851, 23.509], [8.928, 4.335, 19.998], [7.136, 2.017, 18.66], [3.852, 5.144, 23.882], [9.101, 2.379, 22.119], [4.172, 7.603, 18.297], [3.852, 7.952, 23.934], [7.352, 2.702, 23.937], [9.275, 10.374, 19.714], [0.393, 3.757, 19.955], [3.371, 10.412, 14.856], [9.104, 9.1, 23.511], [0.353, 7.952, 23.934], [0.354, 10.394, 23.884], [7.346, 0.698, 20.366], [2.062, 4.875, 19.714], [2.239, 3.376, 18.268], [0.421, 9.131, 20.126], [7.096, 3.497, 20.155], [4.456, 6.468, 13.917], [4.039, 1.811, 16.526], [0.352, 5.144, 23.882], [2.103, 3.85, 23.508], [7.575, 7.123, 18.331], [5.653, 3.431, 18.095], [5.049, 0.678, 12.559], [7.353, 10.393, 23.884], [3.736, 1.02, 20.294], [6.104, 8.321, 19.093], [9.104, 5.104, 21.924], [3.899, 3.761, 20.058], [2.104, 10.353, 21.927], [5.603, 5.104, 21.926], [5.603, 2.379, 22.122], [5.457, 0.94, 18.514], [5.603, 3.85, 23.509], [7.352, 6.515, 22.408], [8.876, 8.408, 19.186], [3.776, 6.256, 19.962], [0.442, 6.316, 20.305], [2.103, 2.378, 22.119], [3.652, 6.748, 16.524], [3.853, 2.703, 23.935], [3.852, 1.264, 22.41], [5.578, 4.898, 19.749], [7.353, 7.952, 23.936], [2.102, 5.104, 21.926], [2.103, 9.1, 23.51], [7.826, 0.014, 18.132], [2.388, 0.684, 18.03], [0.352, 6.514, 22.408], [5.604, 9.1, 23.511], [0.351, 1.264, 22.409], [2.102, 7.63, 22.118], [3.853, 10.394, 23.885], [8.686, 5.154, 18.118], [1.13, 5.771, 17.956], [2.191, 10.013, 19.793], [3.857, 8.937, 20.097], [7.352, 1.264, 22.41], [3.852, 6.515, 22.408], [5.516, 10.028, 19.875], [2.117, 8.357, 18.398], [4.091, 2.995, 12.298], [3.494, 0.092, 16.574], [10.222, 0.492, 17.603], [2.397, 8.59, 12.21], [6.337, 7.93, 13.04], [7.416, 6.066, 20.237], [1.869, 1.232, 11.453], [4.313, 4.368, 15.449], [3.775, 2.208, 14.296], [4.573, 9.13, 12.23], [6.204, 5.393, 12.11], [0.725, 8.673, 12.72], [10.208, 5.234, 16.972], [8.493, 7.792, 15.041], [8.687, 0.506, 16.675], [0.249, 10.359, 13.009], [6.01, 2.607, 14.577], [0.53, 1.05, 20.184], [1.659, 1.976, 13.995], [7.831, 2.1, 16.654], [6.447, 3.92, 15.895], [9.076, 2.36, 19.143], [4.419, 9.374, 17.348]]}, "structure_after_r2SCAN": {"cell_angstrom": [10.5, 10.5, 29.0], "elements": "O Si Si O O O Si O O O O Si O Si Si O Si Si O O O Si Si O O O O O O O O O Si O O O Si Si O O O Si O O O O Si O Si O Si O O O O Si O O Si Si O O Si Si O O Si O Si O O O Hf O O Hf O O Hf O O O Hf Hf Hf O O Hf O O Hf O O Hf O O O Hf O O O O O O Hf Hf O O O O O O O O O O O Hf Hf O O O O O O Hf Hf O O Hf O O Hf Hf Hf O O O O Hf O Hf Hf Hf O O Ge O O O O O O Ce Ce O Ge Ge Ce Ge O O O O O Ce O O", "tags": "110111100111101011111011101101111001010000000011000001100111110010010000122122112221122122111222111111122111211212221221112122122211222221111221111111111111111111111111", "positions_angstrom": [[6.688, 2.753, 11.707], [1.865, 8.45, 9.245], [0.545, 3.571, 8.663], [8.698, 4.448, 11.866], [0.114, 4.158, 10.094], [5.332, 9.641, 10.31], [6.032, 6.312, 13.237], [4.433, 6.752, 5.076], [5.133, 9.379, 5.572], [8.576, 9.107, 10.129], [4.826, 5.449, 9.292], [10.233, 3.994, 11.684], [8.855, 9.688, 14.946], [8.955, 9.348, 6.713], [3.734, 5.6, 15.027], [5.259, 4.156, 5.132], [0.835, 5.744, 13.928], [9.498, 7.838, 10.442], [2.228, 5.246, 14.522], [5.052, 1.698, 9.929], [0.721, 7.404, 14.001], [8.358, 6.497, 7.966], [1.334, 0.9, 9.934], [9.794, 6.848, 16.817], [7.066, 5.717, 14.351], [4.256, 7.725, 7.514], [8.929, 6.625, 9.514], [0.631, 5.11, 12.456], [6.817, 6.023, 7.89], [10.639, 3.203, 16.571], [7.351, 7.622, 16.236], [9.686, 7.793, 12.079], [5.806, 0.364, 9.332], [9.848, 2.943, 7.689], [9.446, 10.3, 7.927], [10.104, 5.254, 14.887], [4.066, 5.213, 5.51], [5.206, 2.131, 11.485], [5.896, 3.523, 7.543], [5.955, 1.586, 5.617], [10.474, 4.151, 5.4], [6.244, 3.152, 5.997], [1.408, 8.662, 7.75], [2.59, 8.597, 5.509], [10.284, 9.016, 5.787], [8.441, 7.936, 7.287], [7.197, 4.228, 11.335], [10.372, 2.503, 12.31], [6.064, 0.06, 6.231], [7.864, 3.404, 5.81], [1.165, 8.214, 6.217], [2.559, 4.74, 5.063], [1.379, 4.453, 7.566], [7.428, 0.724, 9.416], [10.202, 0.68, 10.127], [1.242, 4.994, 6.014], [0.971, 6.608, 6.046], [2.764, 7.06, 9.308], [0.924, 1.295, 12.716], [8.888, 0.028, 9.424], [1.471, 2.222, 8.998], [7.171, 4.251, 9.72], [9.262, 3.897, 6.474], [3.867, 6.323, 8.303], [2.189, 10.032, 9.588], [5.434, 0.229, 7.73], [4.122, 8.143, 5.916], [0.556, 8.09, 10.112], [6.134, 4.733, 8.604], [9.126, 5.378, 7.116], [7.634, 10.082, 6.074], [3.843, 5.244, 7.109], [4.164, 1.948, 18.3], [5.883, 7.277, 21.783], [5.882, 10.0, 21.59], [0.788, 1.956, 17.974], [9.382, 7.277, 21.782], [7.634, 4.791, 23.544], [0.565, 7.282, 18.471], [6.025, 5.72, 17.765], [9.385, 10.0, 21.59], [0.632, 2.35, 23.594], [9.382, 3.498, 23.171], [9.203, 3.982, 19.67], [7.413, 1.693, 18.304], [4.132, 4.791, 23.544], [9.38, 2.026, 21.782], [4.443, 7.304, 18.035], [4.132, 7.599, 23.596], [7.632, 2.349, 23.6], [9.54, 10.057, 19.42], [0.667, 3.421, 19.601], [3.658, 10.041, 14.46], [9.384, 8.747, 23.173], [0.633, 7.599, 23.596], [0.633, 10.042, 23.547], [7.618, 0.365, 20.017], [2.318, 4.534, 19.369], [2.514, 3.044, 17.91], [0.683, 8.8, 19.824], [7.369, 3.153, 19.814], [4.476, 6.295, 13.729], [4.297, 1.461, 16.174], [0.631, 4.792, 23.544], [2.383, 3.497, 23.171], [7.85, 6.824, 18.056], [5.9, 3.111, 17.77], [5.033, 0.803, 12.451], [7.632, 10.04, 23.547], [4.013, 0.684, 19.952], [6.372, 8.021, 18.784], [9.384, 4.751, 21.587], [4.162, 3.416, 19.72], [2.383, 10.0, 21.59], [5.883, 4.751, 21.588], [5.883, 2.026, 21.784], [5.737, 0.606, 18.161], [5.883, 3.498, 23.171], [7.632, 6.162, 22.071], [9.119, 8.11, 18.936], [4.058, 5.916, 19.651], [0.7, 5.976, 19.969], [2.383, 2.026, 21.782], [3.769, 6.47, 16.335], [4.133, 2.35, 23.597], [4.132, 0.911, 22.072], [5.84, 4.554, 19.426], [7.633, 7.599, 23.598], [2.382, 4.751, 21.588], [2.383, 8.747, 23.172], [8.182, -0.266, 17.77], [2.681, 0.318, 17.666], [0.632, 6.161, 22.07], [5.883, 8.748, 23.173], [0.631, 0.911, 22.071], [2.382, 7.278, 21.78], [4.132, 10.041, 23.548], [8.874, 4.788, 17.772], [1.328, 5.454, 17.621], [2.446, 9.676, 19.463], [4.135, 8.62, 19.759], [7.632, 0.912, 22.073], [4.132, 6.162, 22.07], [5.79, 9.725, 19.558], [2.373, 8.027, 18.114], [4.11, 3.105, 12.145], [3.772, -0.253, 16.209], [10.552, 0.267, 17.034], [2.438, 8.528, 12.086], [6.32, 7.894, 12.98], [7.687, 5.73, 19.904], [1.913, 1.215, 11.422], [4.446, 4.16, 15.268], [3.859, 2.192, 14.107], [4.544, 9.212, 12.371], [6.258, 5.419, 11.9], [0.784, 8.582, 12.629], [10.389, 4.93, 16.674], [8.592, 7.572, 14.756], [8.954, 0.278, 16.28], [0.317, 10.261, 12.92], [6.158, 2.54, 14.33], [0.812, 0.711, 19.792], [1.748, 1.771, 14.0], [8.038, 1.835, 16.297], [6.669, 3.771, 15.666], [9.357, 2.017, 18.791], [4.692, 9.018, 16.946]]}, "run_times": ["melt and quench of 2 cells with the learned potential PET-MAD, 64 runs (168 atoms): 2,917 to 5,629 s each on 4 vCPUs (AMD EPYC, Intel Xeon).", "r²SCAN relaxation, 128 runs (168 atoms): 474 to 12,619 s each on 16 vCPUs (AMD EPYC, Intel Xeon).", "HSE06 single point, 4 runs (168 atoms): 518 to 1,249 s each on 16 vCPUs (AMD EPYC, Intel Xeon)."]}